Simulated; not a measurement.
{"formula": "Fe7C3", "space_group": "Pnma", "property": "relaxed structure and ground state", "method": {"name": "revPBE", "program": "dft", "in_general": "The crystal is relaxed with density functional theory in a plane-wave PAW code, using revPBE, a GGA functional, with spin. DFT starts from a learned potential's guess (PET-MAD or PET-OMat) where that lies near the starting structure, and from the starting structure too where the guess goes far. A few collinear magnetic orders are tried wherever a moment survives, and the relaxation keeps the starting symmetry unless such an order lowers it. All this is at 0 K, for perfectly ordered crystals, without zero-point energy, spin–orbit coupling, a Hubbard U or long-range dispersion forces."}, "values": {"volume_Å3_per_atom": 9.23, "density_g_per_cm3": 7.68, "formation_energy_eV_per_atom": 0.09, "band_gap_eV": 0.0, "magnetic_order": "ferromagnetic", "net_spin_moment_μB_per_formula_unit": 12.39, "largest_atomic_spin_moment_μB": 1.93}, "structure": {"cell": {"a": 4.541, "b": 6.892, "c": 11.795}, "sites": [["Fe", "4c", 0.0838, 0.25, 0.1275], ["Fe", "4c", 0.2713, 0.25, 0.9127], ["Fe", "4c", 0.293, 0.25, 0.6983], ["Fe", "8d", 0.0655, 0.0637, 0.3083], ["Fe", "8d", 0.2481, 0.5672, 0.0153], ["C", "4c", 0.4709, 0.25, 0.0624], ["C", "8d", 0.0388, 0.0253, 0.8527]], "relaxed_in": "revPBE", "starting_structure": "a calculated one from the Materials Project", "before_relaxation": {"space_group": "Pnma", "cell": {"a": 4.517, "b": 6.857, "c": 11.762}, "sites": [["Fe", "4c", 0.077, 0.25, 0.1279], ["Fe", "4c", 0.2754, 0.25, 0.9123], ["Fe", "4c", 0.3022, 0.25, 0.6994], ["Fe", "8d", 0.058, 0.0637, 0.309], ["Fe", "8d", 0.2476, 0.5663, 0.0162], ["C", "4c", 0.4674, 0.25, 0.0613], ["C", "8d", 0.0436, 0.0261, 0.8521]]}}, "notes_on_the_results": {"notes": ["Relaxed Fe₇C₃: space group Pnma, 40 atoms in the primitive cell, 9.23 Å³ per atom, 7.68 g/cm³", "Neighbours: Fe1 has 3 C (1 at 1.92 and 2 at 1.99 Å) and 11 Fe at 2.49 to 2.79 Å. Fe2 has 3 C (1 at 1.99 and 2 at 2.00 Å) and 12 Fe at 2.50 to 2.81 Å. Fe3 has 2 C at 2.00 Å (101° apart) and 11 Fe at 2.51 to 2.71 Å [2 more C at 2.66 Å]. Fe4 has 3 C (1 at 1.97, 1 at 2.04 and 1 at 2.05 Å) and 11 Fe at 2.49 to 2.79 Å. Fe5 has 4 C at 2.01 to 2.47 Å and 11 Fe at 2.46 to 2.81 Å. C1 has 8 Fe (6 at 1.92 to 2.04 and 2 at 2.47 Å). C2 has 7 Fe at 1.97 to 2.23 Å.", "Formation energy: 0.090 eV per atom, from ferromagnetic bcc Fe (space group Im-3m) and graphite (space group P6_3/mmc).", "Magnetism: ferromagnetic, with a net moment of 12.39 μB per formula unit (μ₀M = 1.564 T). The moments within atomic spheres, whose radii are about 0.4 of each atom's shortest bond and so grow with it, are Fe1 1.43, Fe2 1.75, Fe3 1.81, Fe4 1.69, Fe5 1.93, C1 −0.11, C2 −0.12 μB.", "This is the lowest state found from 38 collinear starts. On the structure relaxed from parallel spins, rougher runs with fewer k-points give the states these energies in meV per Fe, by the share of pairs that are opposed: parallel, 0; none of Fe5–Fe5 at 2.46 Å, all of Fe1–Fe4 at 2.49 Å, none of Fe3–Fe5 at 2.51 Å and half of Fe2–Fe3 at 2.53 Å, +42; none of Fe5–Fe5 at 2.46 Å, all of Fe1–Fe4 at 2.49 Å, all of Fe3–Fe5 at 2.51 Å and half of Fe2–Fe3 at 2.53 Å, +57; all of Fe5–Fe5 at 2.46 Å, none of Fe1–Fe4 at 2.49 Å, none of Fe3–Fe5 at 2.51 Å and none of Fe2–Fe3 at 2.53 Å, +58. With each relaxed and with the full k-points, the best other state lies 37 meV per Fe higher. The list leaves out further states, from +72 up.", "Band gap (revPBE): none, so it is a metal. The density of states at the Fermi level, averaged over about 0.1 eV, is 0.74 per eV per atom. Its spin polarisation is 44%, in favour of the minority spin."]}, "run_times": {"this_calculation": ["The learned potential PET-OMat, first guess at the structure, which DFT may not use (40 atoms): 9 s on 4 vCPUs (AMD EPYC).", "revPBE single point, 2 runs (40 atoms): 45 s (30 k-points, spin-polarised) and 46 s (108 k-points, light settings) on 4 vCPUs.", "revPBE single point, 14 runs (spin-polarised): from 20 s (40 atoms, 80 k-points, light settings) to 97 s (40 atoms, 240 k-points) on 16 vCPUs (AMD EPYC), summing to 10 min.", "revPBE relaxation, 3 runs (40 atoms, spin-polarised): from 68 s (96 k-points, 7 steps) to 2.2 min (126 k-points, 6 steps) on 16 vCPUs (AMD EPYC), summing to 5.5 min.", "revPBE single point, with its SCF unconverged, 15 runs (40 atoms, spin-polarised, light settings): from 3.0 min to 9.2 min (both of those: 108 k-points) on 16 vCPUs, summing to 83 min.", "revPBE single point, 20 runs (40 atoms, spin-polarised, light settings): from 50 s to 19 min (both of those: 108 k-points) on 32 vCPUs, summing to 2.4 h.", "revPBE single point, 6 runs (40 atoms, 108 k-points, spin-polarised, light settings): 75 s to 3.4 min each on 16 vCPUs (AMD EPYC), summing to 13 min.", "revPBE single point with band energies (40 atoms, 240 k-points, bands at 130 k-points, spin-polarised): 1.9 min on 16 vCPUs (AMD EPYC).", "Together these used 106 vCPU-hours."]}}